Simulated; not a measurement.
{"formula": "AuGa8", "space_group": "I4/mmm", "property": "electric field gradients and quadrupole couplings", "method": {"name": "r²SCAN", "program": "dft", "known_error": "These runs use's own PAW data, which differ from the ground state's."}, "notes": ["The gradients are for atoms at rest. Vzz is the tensor's principal value of largest size. A coupling is the size of eQVzz/h, for the isotope's tabulated quadrupole moment Q (Stone, IAEA, INDC(NDS)-0833, 2021). A site's number counts its element's sites in the structure's order.", "Spin–orbit coupling is left out, which can move the gradients at and beside Au. In our tests it moved some heavy elements' by next to nothing, and Bi's in Bi₂Se₃ by over half."], "caution": "Some of these results are doubtful; see the notes after them.", "values": {"sites": {"Au": {"Vzz_1e21_V_per_m2": -0.96, "asymmetry": 0.0, "Vzz_axis": "along c", "isotope": "197Au", "quadrupole_coupling_size_MHz": 12.7, "highest_NQR_line_MHz": 6.33}, "Ga1": {"Vzz_1e21_V_per_m2": 1.36, "asymmetry": 0.5, "isotope": "69Ga", "quadrupole_coupling_size_MHz": 5.64, "highest_NQR_line_MHz": 2.94}, "Ga2": {"Vzz_1e21_V_per_m2": null}}}, "structure": {"cell": {"a": 8.646, "c": 4.246}, "sites": [["Au", "2a", 0, 0, 0], ["Ga", "8h", 0.3364, 0.3364, 0], ["Ga", "8i", 0.3311, 0, 0]], "relaxed_in": "r²SCAN", "starting_structure": "a guess, made by putting other elements into a known structure and scaling its cell"}, "ground_state": {"method": "r²SCAN", "program": "dft", "energy_above_hull_meV_per_atom": 171, "magnetic_order": "none"}, "notes_on_the_results": {"notes": ["In 10²¹ V/m², Vzz comes out as +0.33 (asymmetry 0.86) at Ga2. That isn't given as a value, since it changes much with the k-points.", "At Au, a coarser mesh of k-points changes the gradient by 8%.", "By Löwdin's projections in the DFT code, Au's d orbitals hold 9.57 electrons, and dxy + dx²−y² − (dxz + dyz)/2 − dz² is 0.00, with z along the axis of Vzz. These counts move charge from anions to cations, so they compare only between sites with like neighbours, and to about 0.03 electron. A positive imbalance makes Vzz more positive, but uneven p orbitals, which aren't counted, often outweigh it.", "The gradient at Au is less sure than the known error says. Those of linear gold(I) were 11 to 38% too small, and those of square-planar gold(III) up to 1.9 mm/s off, most of all where the measured one is near zero.", "At Ga1, a coarser mesh of k-points may change the gradient by up to a quarter, or by 0.04 × 10²¹ V/m² where it is small.", "Where the asymmetry is near 1, Vzz's sign and axis say little."]}, "run_times": {"this_property": ["r²SCAN single point with electric field gradients (9 atoms, 2,560 k-points): 22 s on 4 vCPUs (AMD EPYC).", "r²SCAN single point with electric field gradients on a coarser k-mesh as a check (9 atoms, 1,215 k-points): 26 s on 4 vCPUs (Intel Xeon).", "r²SCAN single point (9 atoms, 648 k-points): 22 s on 4 vCPUs (AMD EPYC).", "Together these used 4.7 vCPU-minutes."]}}